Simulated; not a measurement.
{"formula": "Sr5Sn2P6", "space_group": "Pbam", "property": "infrared spectrum", "method": {"name": "r²SCAN+rVV10, from the harmonic vibrations at Γ and the Born charges, with the response to a field in r²SCAN", "program": "dft", "known_error": "In our tests of r²SCAN on 200 measured infrared and Raman lines of 41 crystals, half of the frequencies were within 1.6% and nine in ten within 7%, soft ones worst, but no intensity was compared with a measurement."}, "notes": ["By symmetry, the optical modes are 12Ag + 12B1g + 6B2g + 6B3g, seen in Raman spectra alone; 6B1u + 13B2u + 13B3u, seen in infrared spectra alone; and 7Au, seen in neither.", "Only a few kinds of bond are examined in naming a mode's motion, so it may also stretch others.", "The lines are at their harmonic, transverse frequencies. Stability away from Γ wasn't calculated. Intensities are areas, averaged over directions and for a mole of the formula as it's written. A relative one has the largest as 100, and is null where symmetry forbids the line. Brackets give the direction of the field that is absorbed. Only the main shares of the kinetic energy are given.", "The values leave out spin–orbit coupling."], "caution": "The crystal's structure or ground state is in some doubt; see the notes after the results.", "structure": {"cell": {"a": 12.171, "b": 13.851, "c": 4.128}, "sites": [["Sr", "2a", 0, 0, 0], ["Sr", "4g", 0.119, 0.2399, 0], ["Sr", "4g", 0.1266, 0.5698, 0], ["Sn", "4h", 0.2158, 0.8963, 0.5], ["P", "4g", 0.1349, 0.8069, 0], ["P", "4h", 0.0789, 0.3953, 0.5], ["P", "4h", 0.1711, 0.0748, 0.5]], "relaxed_in": "r²SCAN+rVV10", "starting_structure": "a calculated one from the Materials Project"}, "values": {"infrared_active_lines": 32, "strongest_line_cm-1": 209, "its_intensity_km_per_mol": 952, "total_intensity_km_per_mol": 5815, "highest_polar_longitudinal_frequency_cm-1": 336, "lines": [{"frequency_cm-1": 46, "symmetry": "Au", "relative_intensity": null, "raman_active": false, "kinetic_energy": "Sr 55%, Sn 30%"}, {"frequency_cm-1": 47, "symmetry": "B3g", "relative_intensity": null, "raman_active": true, "kinetic_energy": "Sr 52%, Sn 32%, P 16%"}, {"frequency_cm-1": 55, "symmetry": "B2g", "relative_intensity": null, "raman_active": true, "kinetic_energy": "Sr 52%, Sn 33%, P 15%"}, {"frequency_cm-1": 61, "symmetry": "B2u (∥ b)", "relative_intensity": 0, "raman_active": false, "kinetic_energy": "Sr 48%, Sn 32%, P 20%"}, {"frequency_cm-1": 70, "symmetry": "Ag", "relative_intensity": null, "raman_active": true, "kinetic_energy": "Sr 43%, Sn 36%, P 21%"}, {"frequency_cm-1": 72, "symmetry": "B2g", "relative_intensity": null, "raman_active": true, "kinetic_energy": "Sr 93%"}, {"frequency_cm-1": 73, "symmetry": "Au", "relative_intensity": null, "raman_active": false, "kinetic_energy": "Sr 75%, P 15%"}, {"frequency_cm-1": 76, "symmetry": "B3g", "relative_intensity": null, "raman_active": true, "kinetic_energy": "Sr 89%"}, {"frequency_cm-1": 76, "symmetry": "B3u (∥ a)", "relative_intensity": 1, "raman_active": false, "kinetic_energy": "Sr 78%, P 19%"}, {"frequency_cm-1": 77, "symmetry": "Ag", "relative_intensity": null, "raman_active": true, "kinetic_energy": "Sn 45%, Sr 36%, P 19%"}, {"frequency_cm-1": 78, "symmetry": "B2u (∥ b)", "relative_intensity": 0, "raman_active": false, "kinetic_energy": "Sr 81%"}, {"frequency_cm-1": 79, "symmetry": "B1g", "relative_intensity": null, "raman_active": true, "kinetic_energy": "Sr 47%, Sn 42%"}, {"frequency_cm-1": 80, "symmetry": "Au", "relative_intensity": null, "raman_active": false, "kinetic_energy": "Sr 79%"}, {"frequency_cm-1": 80, "symmetry": "B1u (∥ c)", "relative_intensity": 4, "raman_active": false, "kinetic_energy": "Sr 79%, Sn 16%"}, {"frequency_cm-1": 81, "symmetry": "Ag", "relative_intensity": null, "raman_active": true, "kinetic_energy": "Sr 83%"}, {"frequency_cm-1": 85, "symmetry": "B3u (∥ a)", "relative_intensity": 0, "raman_active": false, "kinetic_energy": "Sn 58%, Sr 25%, P 18%"}, {"frequency_cm-1": 86, "symmetry": "B1u (∥ c)", "relative_intensity": 0, "raman_active": false, "kinetic_energy": "Sr 94%"}, {"frequency_cm-1": 89, "symmetry": "B2g", "relative_intensity": null, "raman_active": true, "kinetic_energy": "Sn 45%, Sr 40%"}, {"frequency_cm-1": 92, "symmetry": "B3u (∥ a)", "relative_intensity": 5, "raman_active": false, "kinetic_energy": "Sr 87%"}, {"frequency_cm-1": 92, "symmetry": "B1g", "relative_intensity": null, "raman_active": true, "kinetic_energy": "Sn 52%, Sr 26%, P 22%"}, {"frequency_cm-1": 94, "symmetry": "B3g", "relative_intensity": null, "raman_active": true, "kinetic_energy": "Sr 47%, Sn 41%"}, {"frequency_cm-1": 99, "symmetry": "B1u (∥ c)", "relative_intensity": 0, "raman_active": false, "kinetic_energy": "Sr 51%, Sn 37%"}, {"frequency_cm-1": 101, "symmetry": "Au", "relative_intensity": null, "raman_active": false, "kinetic_energy": "Sr 65%, Sn 28%"}, {"frequency_cm-1": 102, "symmetry": "B1g", "relative_intensity": null, "raman_active": true, "kinetic_energy": "Sr 67%, Sn 23%"}, {"frequency_cm-1": 108, "symmetry": "B2u (∥ b)", "relative_intensity": 3, "raman_active": false, "kinetic_energy": "Sr 57%, Sn 34%"}, {"frequency_cm-1": 108, "symmetry": "B3u (∥ a)", "relative_intensity": 0, "raman_active": false, "kinetic_energy": "Sr 93%"}, {"frequency_cm-1": 114, "symmetry": "Ag", "relative_intensity": null, "raman_active": true, "kinetic_energy": "Sr 57%, Sn 31%"}, {"frequency_cm-1": 115, "symmetry": "B1g", "relative_intensity": null, "raman_active": true, "kinetic_energy": "Sr 59%, P 22%, Sn 19%"}, {"frequency_cm-1": 116, "symmetry": "B3u (∥ a)", "relative_intensity": 6, "raman_active": false, "kinetic_energy": "Sr 64%, Sn 23%"}, {"frequency_cm-1": 118, "symmetry": "B1g", "relative_intensity": null, "raman_active": true, "kinetic_energy": "Sr 81%, Sn 16%"}, {"frequency_cm-1": 120, "symmetry": "B2u (∥ b)", "relative_intensity": 0, "raman_active": false, "kinetic_energy": "Sr 74%, Sn 16%"}, {"frequency_cm-1": 125, "symmetry": "Ag", "relative_intensity": null, "raman_active": true, "kinetic_energy": "Sr 72%, Sn 24%"}, {"frequency_cm-1": 130, "symmetry": "B2u (∥ b)", "relative_intensity": 8, "raman_active": false, "kinetic_energy": "Sr 81%"}, {"frequency_cm-1": 141, "symmetry": "B3u (∥ a)", "relative_intensity": 15, "raman_active": false, "kinetic_energy": "Sr 61%, Sn 28%"}, {"frequency_cm-1": 142, "symmetry": "B2u (∥ b)", "relative_intensity": 5, "raman_active": false, "kinetic_energy": "Sr 90%"}, {"frequency_cm-1": 147, "symmetry": "B2u (∥ b)", "relative_intensity": 10, "raman_active": false, "kinetic_energy": "Sr 59%, P 25%, Sn 16%"}, {"frequency_cm-1": 147, "symmetry": "B1g", "relative_intensity": null, "raman_active": true, "kinetic_energy": "Sr 88%"}, {"frequency_cm-1": 151, "symmetry": "Ag", "relative_intensity": null, "raman_active": true, "kinetic_energy": "Sr 78%"}, {"frequency_cm-1": 156, "symmetry": "B3u (∥ a)", "relative_intensity": 6, "raman_active": false, "kinetic_energy": "Sr 83%"}, {"frequency_cm-1": 185, "symmetry": "B3u (∥ a)", "relative_intensity": 33, "raman_active": false, "kinetic_energy": "P 78%, Sr 19%"}, {"frequency_cm-1": 187, "symmetry": "B3g", "relative_intensity": null, "raman_active": true, "kinetic_energy": "P 99%"}, {"frequency_cm-1": 188, "symmetry": "B1u (∥ c)", "relative_intensity": 29, "raman_active": false, "kinetic_energy": "P 90%"}, {"frequency_cm-1": 190, "symmetry": "B2g", "relative_intensity": null, "raman_active": true, "kinetic_energy": "P 95%"}, {"frequency_cm-1": 191, "symmetry": "Au", "relative_intensity": null, "raman_active": false, "kinetic_energy": "P 86%"}, {"frequency_cm-1": 192, "symmetry": "B2u (∥ b)", "relative_intensity": 37, "raman_active": false, "kinetic_energy": "P 64%, Sr 35%"}, {"frequency_cm-1": 192, "symmetry": "Ag", "relative_intensity": null, "raman_active": true, "kinetic_energy": "P 83%"}, {"frequency_cm-1": 198, "symmetry": "B1g", "relative_intensity": null, "raman_active": true, "kinetic_energy": "P 87%"}, {"frequency_cm-1": 203, "symmetry": "B2g", "relative_intensity": null, "raman_active": true, "kinetic_energy": "P 89%"}, {"frequency_cm-1": 206, "symmetry": "B3g", "relative_intensity": null, "raman_active": true, "kinetic_energy": "P 88%"}, {"frequency_cm-1": 208, "symmetry": "Au", "relative_intensity": null, "raman_active": false, "kinetic_energy": "P 88%"}, {"frequency_cm-1": 209, "symmetry": "B1u (∥ c)", "relative_intensity": 100, "raman_active": false, "kinetic_energy": "P 85%"}, {"frequency_cm-1": 210, "symmetry": "B2u (∥ b)", "relative_intensity": 22, "raman_active": false, "kinetic_energy": "P 87%"}, {"frequency_cm-1": 210, "symmetry": "Ag", "relative_intensity": null, "raman_active": true, "kinetic_energy": "P 88%"}, {"frequency_cm-1": 213, "symmetry": "B3u (∥ a)", "relative_intensity": 58, "raman_active": false, "kinetic_energy": "P 81%, Sr 17%"}, {"frequency_cm-1": 219, "symmetry": "B2u (∥ b)", "relative_intensity": 43, "raman_active": false, "kinetic_energy": "P 84%"}, {"frequency_cm-1": 224, "symmetry": "B1g", "relative_intensity": null, "raman_active": true, "kinetic_energy": "P 90%"}, {"frequency_cm-1": 232, "symmetry": "B3u (∥ a)", "relative_intensity": 4, "raman_active": false, "kinetic_energy": "P 84%"}, {"frequency_cm-1": 241, "symmetry": "Ag", "relative_intensity": null, "raman_active": true, "kinetic_energy": "P 90%"}, {"frequency_cm-1": 247, "symmetry": "B1g", "relative_intensity": null, "raman_active": true, "kinetic_energy": "P 91%"}, {"frequency_cm-1": 251, "symmetry": "B3g", "relative_intensity": null, "raman_active": true, "kinetic_energy": "P 81%, Sn 19%", "motion": "stretches Sn–P"}, {"frequency_cm-1": 251, "symmetry": "B1u (∥ c)", "relative_intensity": 70, "raman_active": false, "kinetic_energy": "P 81%, Sn 19%", "motion": "stretches Sn–P"}, {"frequency_cm-1": 252, "symmetry": "Au", "relative_intensity": null, "raman_active": false, "kinetic_energy": "P 81%, Sn 18%", "motion": "stretches Sn–P"}, {"frequency_cm-1": 252, "symmetry": "B2g", "relative_intensity": null, "raman_active": true, "kinetic_energy": "P 81%, Sn 19%", "motion": "stretches Sn–P"}, {"frequency_cm-1": 289, "symmetry": "Ag", "relative_intensity": null, "raman_active": true, "kinetic_energy": "P 82%, Sn 17%", "motion": "stretches Sn–P"}, {"frequency_cm-1": 291, "symmetry": "B3u (∥ a)", "relative_intensity": 60, "raman_active": false, "kinetic_energy": "P 81%, Sn 16%", "motion": "stretches Sn–P"}, {"frequency_cm-1": 295, "symmetry": "B2u (∥ b)", "relative_intensity": 0, "raman_active": false, "kinetic_energy": "P 92%", "motion": "stretches Sn–P"}, {"frequency_cm-1": 295, "symmetry": "B1g", "relative_intensity": null, "raman_active": true, "kinetic_energy": "P 85%", "motion": "stretches Sn–P"}, {"frequency_cm-1": 306, "symmetry": "Ag", "relative_intensity": null, "raman_active": true, "kinetic_energy": "P 91%", "motion": "stretches Sn–P"}, {"frequency_cm-1": 306, "symmetry": "B2u (∥ b)", "relative_intensity": 47, "raman_active": false, "kinetic_energy": "P 83%", "motion": "stretches Sn–P"}, {"frequency_cm-1": 311, "symmetry": "B3u (∥ a)", "relative_intensity": 32, "raman_active": false, "kinetic_energy": "P 89%", "motion": "stretches Sn–P"}, {"frequency_cm-1": 315, "symmetry": "B1g", "relative_intensity": null, "raman_active": true, "kinetic_energy": "P 87%", "motion": "stretches Sn–P"}, {"frequency_cm-1": 322, "symmetry": "Ag", "relative_intensity": null, "raman_active": true, "kinetic_energy": "P 87%", "motion": "stretches Sn–P"}, {"frequency_cm-1": 330, "symmetry": "B2u (∥ b)", "relative_intensity": 8, "raman_active": false, "kinetic_energy": "P 85%", "motion": "stretches Sn–P"}, {"frequency_cm-1": 330, "symmetry": "B3u (∥ a)", "relative_intensity": 1, "raman_active": false, "kinetic_energy": "P 85%", "motion": "stretches Sn–P"}, {"frequency_cm-1": 332, "symmetry": "B1g", "relative_intensity": null, "raman_active": true, "kinetic_energy": "P 85%", "motion": "stretches Sn–P"}]}, "ground_state": {"method": "r²SCAN+rVV10", "program": "dft", "energy_above_hull_meV_per_atom": 0, "magnetic_order": "none"}, "notes_on_the_results": {"notes": ["The Born charges, as means over directions and each element's atoms, are 2.43 for Sr, 2.29 for Sn and −2.78 for P. A line's dipole needn't follow from the mean Born charges, since their principal values run from 0.97 to 3.32 for Sr, from 1.39 to 2.85 for Sn and from −3.52 to −2.27 for P.", "The remaining notes are on the crystal's structure and ground state.", "At its size, the gap in r²SCAN+rVV10 is typically 20 to 40% too narrow, by our tests, and can be under half the real one."]}, "run_times": {"this_property": ["r²SCAN+rVV10 finite-difference Γ-point phonons with their ground state (26 atoms, 81 k-points): 22 s on one H100 GPU.", "r²SCAN DFPT permittivity and Born charges with their ground state (26 atoms, 81 k-points, 162-point k-mesh for the density and further k-points of its own for the field's response): 4.5 min on 16 vCPUs (AMD EPYC).", "Together these used 73 vCPU-minutes and 22 s of an H100."]}}